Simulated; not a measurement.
{"formula": "Cs2K2RuO4", "space_group": "C2/m", "property": "lattice thermal conductivity", "of": {"temperature_K": 300}, "method": {"name": "the phonons' Boltzmann equation with three-phonon, four-phonon and isotope scattering but none by spins, and wave-like tunnelling between branches, on forces from r²SCAN", "program": "The DFT code, phono3py 4.13 and FourPhonon 1.3, with our own scripts for the force constants", "known_error": "In our test of r²SCAN near 300 K on 7 crystals with such strongly damped phonons, it was typically a factor of 1.4 from the measured value, and mostly too low. None of those was a metal or a magnet, or held hydrogen."}, "notes": ["Cs and K are ordered here on sites with like surroundings, over which a real sample may mix them at random. The conductivity is the ordered model's. Scattering by disorder is left out, so the disordered alloy's may be several times lower, above all where it mixes unlike masses.", "The conductivity is a mean over directions, for the perfect lattice as it is at 0 K, whether or not that survives to this temperature.", "The force constants were fitted to the forces in 78 randomly displaced supercells, with Born charges found by perturbation theory with PBEsol+U, on the crystal as relaxed in that, with a U of 3.5 eV on Ru.", "The strongest bonds set the cubic forces' share, which says little of a loosely held atom.", "The carriers' medians are weighted by the heat that each mode carries, and that of the free path needn't be the product of the other two. These medians follow whichever modes still carry the heat, so more scattering can raise them.", "Branches are counted from the lowest at each wavevector.", "The phonons' mesh has 1,386 wavevectors, and a listed mode's share of the heat is that of all its equivalent wavevectors together. The modes nearest Γ also stand for the longer waves that the mesh misses, so their shares, and those of the lowest frequencies, depend on the mesh.", "Tunnelling between branches is in the conductivity, and is left out of the shares of the heat and of the medians.", "The heat capacity and the diffusivity too are the vibrations' alone.", "Wavevectors q are in the reciprocal axes of the conventional cell.", "The remaining notes are on the crystal's structure and ground state.", "r²SCAN can choose the wrong magnetic order, or give one to a crystal that really has none."], "caution": "Some of these results are doubtful; see the notes after them.", "structure": {"cell": {"a": 10.307, "b": 6.506, "c": 6.175, "beta": 110.62}, "sites": [["Cs", "4i", 0.3856, 0, 0.1748], ["K", "4i", 0.1993, 0, 0.583], ["Ru", "2a", 0, 0, 0], ["O", "8j", 0.1115, 0.2053, 0.196]], "relaxed_in": "r²SCAN", "starting_structure": "a calculated one, made by putting other elements into a structure from the Materials Project or the Crystallography Open Database and relaxing it with the learned potential PET-OMat"}, "values": {"conductivity_W_per_m_K": 1.4, "conductivity_by_axis_W_per_m_K": {"a": 1.1, "b": 1.5, "c": 1.1}, "principal_conductivities_W_per_m_K": [0.85, 1.5, 1.7], "isotopically_pure_conductivity_W_per_m_K": 1.4, "conductivity_in_100_nm_grains_W_per_m_K": 1.1, "conductivity_by_axis_within_one_100_nm_grain_W_per_m_K": {"a": 0.9, "b": 1.3, "c": 0.88}, "frequency_below_which_heat_is_carried_in_100_nm_grains_cm-1": {"50%": 41, "90%": 223}, "percent_of_heat_by_the_lowest_three_branches_in_100_nm_grains": 69, "lattice_thermal_diffusivity_mm2_per_s": 0.81, "isochoric_heat_capacity_MJ_per_m3_K": 1.69, "heat_carriers": {"median_free_path_nm": 15, "median_speed_km_per_s": 1.9, "median_lifetime_ps": 7.0, "percent_of_heat_capacity_that_carries_half_the_heat": 0.95}, "frequency_below_which_heat_is_carried_cm-1": {"50%": 36, "90%": 144}, "percent_of_heat_by_frequency_cm-1": {"0 to 50": 71, "50 to 100": 16, "100 to 150": 4, "150 to 200": 2, "200 to 250": 0, "250 to 300": 2, "300 to 350": 2, "over 350": 4}, "percent_of_heat_by_branch": {"1": 24, "2": 26, "3": 26, "4": 3, "5": 3, "6": 1, "7 to 27": 16}, "modes_that_carry_the_most_heat": [{"branch": 3, "at": "q = (1/7, 0, 0)", "equivalent_wavevectors": 2, "frequency_cm-1": 19, "speed_km_per_s": 3.9, "lifetime_ps": 45, "percent_of_heat": 2.9}, {"branch": 2, "at": "q = (1/7, 1/9, 0)", "equivalent_wavevectors": 4, "frequency_cm-1": 18, "speed_km_per_s": 2.8, "lifetime_ps": 39, "percent_of_heat": 2.5}, {"branch": 3, "at": "q = (0, 1/9, 0)", "equivalent_wavevectors": 2, "frequency_cm-1": 24, "speed_km_per_s": 4.2, "lifetime_ps": 26, "percent_of_heat": 2.5}, {"branch": 2, "at": "q = (1/7, 0, −1/11)", "equivalent_wavevectors": 2, "frequency_cm-1": 10, "speed_km_per_s": 3.0, "lifetime_ps": 58, "percent_of_heat": 2.4}, {"branch": 3, "at": "q = (0, 0, 1/11)", "equivalent_wavevectors": 2, "frequency_cm-1": 22, "speed_km_per_s": 4.3, "lifetime_ps": 25, "percent_of_heat": 2.0}, {"branch": 3, "at": "q = (1/7, 1/9, −1/11)", "equivalent_wavevectors": 4, "frequency_cm-1": 28, "speed_km_per_s": 3.7, "lifetime_ps": 13, "percent_of_heat": 1.5}, {"branch": 2, "at": "q = (0, 1/9, 1/11)", "equivalent_wavevectors": 4, "frequency_cm-1": 21, "speed_km_per_s": 2.8, "lifetime_ps": 22, "percent_of_heat": 1.4}, {"branch": 3, "at": "q = (0, 1/9, 1/11)", "equivalent_wavevectors": 4, "frequency_cm-1": 28, "speed_km_per_s": 3.6, "lifetime_ps": 12, "percent_of_heat": 1.3}], "heat_capacity_weighted_anharmonic_linewidth_percent_of_frequency": 5.0, "cubic_forces_at_classical_thermal_displacements_percent_of_harmonic": 24, "four_phonon_percent_of_heat_carrying_phonons_scattering": 9, "tunnelling_percent_of_conductivity": 12}, "ground_state": {"method": "r²SCAN", "program": "dft", "energy_above_hull_meV_per_atom": 7, "magnetic_order": "antiferromagnetic", "kind_of_order_is_decided_in_this_method": false}, "notes_on_the_results": {"notes": ["The direction of the lowest principal value lies 35° from a.", "The forces are those of the antiferromagnetic state that was calculated, at 0 K. Its spins then have less symmetry than the crystal, so the fit averages the force constants over their domains, and misses the harmonic forces by 1.3%. Heat that the spins carry is left out, and so is their scattering of phonons. That scattering would lower the lattice's part, above all where the spins are disordered. In our test at 300 K, MnF₂, MnO and MnTe, and NiO and Fe₂O₃ with a U, came out at 0.7 to 1.4 times their measured conductivities, but Cr₂O₃ at 3.4 times.", "The conductivity would be 10% higher without four-phonon scattering, and unchanged in the relaxation-time approximation.", "Our own correction for the longest sound waves, which phono3py's mesh samples poorly, gives 10% of the conductivity.", "The grains' walls are taken to scatter every phonon. The conductivity in grains includes 0.17 W/(m K) of tunnelling, which was calculated again with the walls' scattering added to the modes' widths. The values by axis within one grain include tunnelling.", "Tunnelling isn't calculated again for the mean values without four-phonon scattering and with one isotope of each element, but is held at 0.17 W/(m K).", "By the fitted force constants, the lowest optical mode at Γ is 62 cm⁻¹, moving the atoms mostly along b, with 88% of its kinetic energy on Cs; and the lowest mode of the waves that double the cell, at q = (0, 0, 1/2), is 31 cm⁻¹, moving the atoms mostly along a, with 66% of its kinetic energy on Cs, 21% on Ru and 13% on O. Under 40 cm⁻¹ the fit can be off by tens of cm⁻¹, and can hide a weak instability. A mode can be low because its atoms are heavy, so these shares needn't show which atom is held most loosely.", "At 300 K its phonons are strongly damped. Heat then also shifts their frequencies, which is left out, and can change the value by a third or more.", "A separate calculation of its harmonic spectrum, by frozen waves, found no imaginary mode at its own wavevectors.", "The remaining notes are on the crystal's structure and ground state.", "The magnetic order is undecided, since the lowest states are too close to rank with confidence.", "The gap depends on the order: in r²SCAN and on the same k-points, another state, with a net moment of 2.0 μB per formula unit, has a gap that is 0.12 eV narrower.", "Without a U, the gap in r²SCAN of a compound with moments on an open d shell can be several times too narrow.", "The ground state leaves out spin–orbit coupling, which is strong on Ru, and can change or remove the moments, and with them the order and any gap."]}, "run_times": {"this_property": ["Drawing of randomly displaced supercells: 2 s on 4 vCPUs (AMD EPYC).", "r²SCAN single point, 82 runs (spin-polarised): from 23 s (54 atoms, 2×2×2 k-mesh) to 3.6 min (90 atoms, 2×2×2 k-mesh) on 16 vCPUs (Intel Xeon), summing to 96 min.", "PBEsol+U single point, 4 runs (18 atoms, spin-polarised): from 17 s (18 k-points, light settings) to 19 s (24 k-points) on 4 vCPUs (Intel Xeon), summing to 73 s.", "PBEsol+U single point, 2 runs (18 atoms, spin-polarised): 22 s (108 k-points) and 57 s (144 k-points) on 16 vCPUs (Intel Xeon).", "PBEsol+U search for the lowest filling of the orbitals, 2 runs (18 atoms, 8 k-points, spin-polarised, light settings): 13 to 29 s each on 4 vCPUs (Intel Xeon).", "PBEsol+U relaxation (18 atoms, 60 k-points, spin-polarised, 7 steps): 28 s on 16 vCPUs (Intel Xeon).", "PBEsol+U single point with band energies, 2 runs (18 atoms, 108 k-points, spin-polarised): 28 s (bands at 51 k-points) and 68 s (bands at 194 k-points) on 16 vCPUs (Intel Xeon).", "PBEsol+U DFPT permittivity and Born charges with their ground state (18 atoms, 60 k-points, further k-points of its own for the field's response, spin-polarised): 77 s on 16 vCPUs (Intel Xeon).", "phono3py and FourPhonon, phonon Boltzmann transport with three-phonon scattering and randomly sampled four-phonon processes, after a fit of force constants to given forces (9 atoms, 1,386 three-phonon q-points): 7.4 min on 16 vCPUs (AMD EPYC).", "Together these used 29 vCPU-hours."]}}